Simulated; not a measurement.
{"series": "Loss of iPr from Ge(iPr)Z3 as a radical, in the gas", "what_changes": "the ligand Z, which stays", "about": "These values are gathered from the members' own records, and the series may have further members that aren't given here. A pair of members is compared in the methods that have both. The methods disagree on it if two put it in opposite orders, each by more than any stated margin, and it's otherwise too close to tell if one is within that margin. Signs are counted likewise. A percentage is null where the mean size is within the margin. Agreement between methods doesn't show that they're right.", "quantities": [{"quantity": "the reaction's enthalpy at 298 K, in kJ/mol", "methods_and_checks": ["Single points, in Gaussian bases, on PBE0-D3(BJ) structures, with shared vibrational and spin–orbit terms. CCSD(T) is in a triple-zeta basis, with MP2's correction to quadruple zeta. A member may never have been made. The check that follows covers only the members that are marked as within it. On 36 measured main-group bond enthalpies (nearly all to H, halogens or alkyls, and none of them to Ga or In), ωB97M-V is off by a mean of 10 kJ/mol (3.1%), and passes the marks that were set beforehand."], "members": [{"member": "GeH3(iPr) (Z = H)", "note": "It's within the check.", "ωB97M-V": 295.0, "PBE0-D3(BJ)": 285.0, "r²SCAN-D4": 268.2, "ωB97M(2)": 306.0, "CCSD(T)": 304.2}, {"member": "GeMe3(iPr) (Z = Me)", "note": "It's within the check.", "ωB97M-V": 306.9, "PBE0-D3(BJ)": 293.3, "r²SCAN-D4": 276.3, "ωB97M(2)": 317.0, "CCSD(T)": 316.8}, {"member": "Ge(iPr)4 (Z = iPr, isopropyl)", "note": "It's within the check.", "ωB97M-V": 299.5, "PBE0-D3(BJ)": 283.1, "r²SCAN-D4": 263.4, "ωB97M(2)": 306.4, "CCSD(T)": 306.0}, {"member": "Ge(iPr)Cl3 (Z = Cl)", "note": "It's within the check.", "ωB97M-V": 307.6, "PBE0-D3(BJ)": 295.0, "r²SCAN-D4": 276.3, "ωB97M(2)": 322.2, "CCSD(T)": 323.2}], "agreement": {"margin": 4.0, "all methods": {"on_each_member's_sign": {"agree": 4, "disagree": 0}, "on_each_pair's_order": {"agree": 4, "disagree": 1, "too_close_to_tell": 1}}, "PBE0-D3(BJ) against ωB97M-V": {"on_each_member's_sign": {"agree": 4, "disagree": 0}, "on_each_pair's_order": {"agree": 4, "disagree": 0, "too_close_to_tell": 2}, "mean_difference": -13.1, "mean_absolute_difference_as_percent_of_the_mean_size": 4.4, "mean_absolute_difference_in_changes_between_members_as_percent_of_their_mean_size": 44.7}, "r²SCAN-D4 against ωB97M-V": {"on_each_member's_sign": {"agree": 4, "disagree": 0}, "on_each_pair's_order": {"agree": 4, "disagree": 1, "too_close_to_tell": 1}, "mean_difference": -31.2, "mean_absolute_difference_as_percent_of_the_mean_size": 10.3, "mean_absolute_difference_in_changes_between_members_as_percent_of_their_mean_size": 63.3}, "ωB97M(2) against ωB97M-V": {"on_each_member's_sign": {"agree": 4, "disagree": 0}, "on_each_pair's_order": {"agree": 4, "disagree": 0, "too_close_to_tell": 2}, "mean_difference": 10.6, "mean_absolute_difference_as_percent_of_the_mean_size": 3.5, "mean_absolute_difference_in_changes_between_members_as_percent_of_their_mean_size": 53.1}, "CCSD(T) against ωB97M-V": {"on_each_member's_sign": {"agree": 4, "disagree": 0}, "on_each_pair's_order": {"agree": 4, "disagree": 0, "too_close_to_tell": 2}, "mean_difference": 10.3, "mean_absolute_difference_as_percent_of_the_mean_size": 3.4, "mean_absolute_difference_in_changes_between_members_as_percent_of_their_mean_size": 61.9}}}, {"quantity": "the length of the bond that breaks, in Å", "methods_and_checks": ["Relaxed in PBE0-D3(BJ), in the DFT code. On 33 measured gas-phase bond lengths, PBE0-D3(BJ) is off by a mean of 0.009 Å (0.5%), and passes the marks that were set beforehand."], "members": [{"member": "GeH3(iPr) (Z = H)", "PBE0-D3(BJ)": 1.962}, {"member": "GeMe3(iPr) (Z = Me)", "PBE0-D3(BJ)": 1.971}, {"member": "Ge(iPr)4 (Z = iPr, isopropyl)", "PBE0-D3(BJ)": 1.983}, {"member": "Ge(iPr)Cl3 (Z = Cl)", "PBE0-D3(BJ)": 1.946}]}]}